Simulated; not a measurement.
{"formula": "Tl2PbUBr8", "space_group": "P-1", "property": "refractive index and optical absorption", "method": {"name": "r²SCAN+U by independent particles, moved to HSE06's gap, without excitons, local fields, phonons or spin–orbit coupling", "program": "dft", "known_error": "We have no test on magnets, and in our tests on 54 other crystals with direct gaps over 1.2 eV, it missed the refractive index measured below the gap by 3% on average."}, "notes": ["Spin–orbit coupling, which is left out, splits a partly filled f shell, and may change the gap and this spectrum markedly.", "The onsets share the error of HSE06's gap. We have no test on such magnets, and in our tests on four magnetic dioxides of actinides HSE06 missed the measured gap by 0.3 eV on average.", "Coordinates of k are in the reciprocal axes of the conventional cell.", "The remaining notes are on the crystal's structure and ground state.", "The ground state's moments on uranium are the spins alone, without the orbital moments that spin–orbit coupling brings. The real moments on uranium, and their order, may be quite different, or they may vanish.", "An order of f orbitals can distort a crystal far more here than it really does.", "Without spin–orbit coupling, the gap in r²SCAN+U of a compound of Pb, Bi or Po can be far wider than the real one, as it is in PbTe and Bi₂Te₃.", "With spin–orbit coupling a gap in r²SCAN+U is usually too narrow, so it needn't be nearer the real one than the gap without.", "r²SCAN+U can choose the wrong magnetic order, or give one to a crystal that really has none."], "caution": "The crystal's structure or ground state is in some doubt; see the notes after the results.", "values": {"refractive_index_at_long_wavelengths": 1.95, "electronic_permittivity": 3.8, "refractive_index_at_589_nm": 2.02, "refractive_index_at_589_nm_by_polarisation": {"at 29° from a": 1.94, "at 22° from c": 2.04, "at 51° from b": 2.08}, "birefringence_at_long_wavelengths": 0.121, "birefringence_at_589_nm": 0.146, "abbe_number": null, "onset_of_direct_absorption_at_1_per_μm_eV": 3.04, "onset_above_band_gap_eV": 0.38, "onset_of_direct_absorption_at_10_per_μm_eV": 4.65, "direct_absorption_at_589_nm_per_μm": 0, "efficiency_of_an_ideal_solar_cell_0.5_μm_thick_by_direct_absorption_percent": 4.8}, "structure": {"cell": {"a": 7.307, "b": 8.011, "c": 8.897, "alpha": 74.88, "beta": 72.97, "gamma": 73.8}, "sites": [["Tl", "2i", 0.4348, 0.3752, 0.2764], ["Pb", "1a", 0, 0, 0], ["U", "1b", 0, 0, 0.5], ["Br", "2i", 0.1721, 0.6458, 0.5557], ["Br", "2i", 0.2118, 0.6257, 0.0236], ["Br", "2i", 0.2497, 0.0742, 0.6535], ["Br", "2i", 0.2632, 0.0489, 0.1957]], "relaxed_in": "r²SCAN+U (U = 1 eV on uranium)", "starting_structure": "a calculated one from the Alexandria database"}, "ground_state": {"method": "r²SCAN+U", "program": "dft", "energy_above_hull_meV_per_atom": 42, "magnetic_order": "ferromagnetic", "kind_of_order_is_decided_in_this_method": false}, "notes_on_the_results": {"notes": ["Every transition is moved up by 1.01 eV, which makes the least direct gap 2.68 eV, as in HSE06. The band gap in HSE06 is 2.66 eV, and without phonons nothing is absorbed between the two.", "The transition across r²SCAN+U's least direct gap, at the zone-boundary point k = (0, 0.5, 0.5), is forbidden or nearly so: its Kane energy 2|p|²/m is under 0.01 eV. The first transition at that point whose mean Kane energy is 1 eV or more lies 1.99 eV higher.", "Direct absorption that is under 1 per μm, but can still matter in a thick piece, begins at the least direct gap of 2.68 eV.", "Some polarisation reaches 1 per μm at 2.76 eV, and at 3.71 eV all of them do, a spread of 0.95 eV. The first polarisation lies at 31° from c and the last at 28° from a, 57° apart. In between, the strongest absorption falls back to 0.97 per μm, at 3.34 eV.", "Up to 10 eV, the mean ε₂, smoothed by 0.1 eV, has peaks of 0.63 at 3.9 eV and 6.8 at 7.0 eV.", "The mean index rises by 0.0612 from 656 to 486 nm, for an Abbe number of 16.7, which doesn't count, since the crystal absorbs at or near those wavelengths.", "Sunlight (AM1.5G) offers 4.4 mA/cm² above the band gap of 2.66 eV, of which a film 500 nm thick on a mirror, with no reflection at its front, absorbs 2.2. With only the radiative loss of a perfect absorber with that gap, a film's efficiency would be 4.8%.", "In a magnet one shift for all transitions is crude, and those within an ion's own shell, which colour many such crystals, are missing. With Tl, Pb and uranium, spin–orbit coupling could lower the edge by anything from almost nothing to about 1.2 eV, and no value from this spectrum is corrected for that. If p, d or f levels of Tl, Pb and uranium form a band edge, spin–orbit coupling mixes them, which can brighten a weak or forbidden transition, though not one that parity forbids, and can shrink the spread between polarisations. r²SCAN+U misplaces the f levels of uranium, so the transitions from or to them are unreliable.", "The remaining notes are on the crystal's structure and ground state.", "The crystal's relaxation moved far from the starting structure.", "The crystal's relaxation began in space group P2/m with 12 atoms in the primitive cell, and didn't keep that symmetry.", "The magnetic order is undecided, since the lowest states are too close to rank with confidence."]}, "run_times": {"this_property": ["HSE06 single point with band energies, 2 runs (12 atoms, 18 k-points, bands at 6 k-points, spin-polarised): 16 to 50 min each on 16 vCPUs (Intel Xeon).", "PBEsol+U single point, 2 runs (12 atoms, 8 k-points, spin-polarised): 33 s to 3.5 min each on 4 vCPUs (Intel Xeon).", "PBEsol+U search for the lowest filling of the orbitals (12 atoms, 8 k-points, spin-polarised, light settings): 5.3 min on 4 vCPUs (Intel Xeon).", "r²SCAN+U single point with independent-particle optics, 2 runs (12 atoms, 80 k-points, spin-polarised): 2.6 min (1 k-point for the optics, 38 empty bands) and 25 min (91 empty bands, k·p interpolation between the k-points) on 16 vCPUs (Intel Xeon).", "Together these used 26 vCPU-hours."]}}